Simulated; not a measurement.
{"formula": "Rb3CoRh2Se6", "space_group": "C2/m", "property": "orbital make-up of the electronic states", "method": {"name": "r²SCAN, with Löwdin's projections of the states", "program": "our DFT code", "known_error": "In our tests on 61 crystals, our DFT code and VASP agreed within 0.05 eV on a centre and 1 point on a share nine times in ten, but another choice of orbitals often changes a share by 10 to 60% of itself, and typically moves a centre by 0.1 eV, or by 0.3 for an early metal's d and 0.7 for a metal's p."}, "notes": ["Our DFT code projects the states on free atoms' orbitals, made orthogonal by Löwdin's method, and our own script averages over energy, so counts and shares are approximate.", "A shell's centre is the mean energy of the middle 80% of its filled states, over all its element's atoms, and its marks are the means around their 10% and 90% points. Its count includes its share of the bonds, so a formally empty shell has one too.", "Energies are from the valence-band top, and states are counted down to −12 eV, or −17 for Rb 4p and Se 4p. A shell may have gaps between its marks, so its centre is a mean and needn't be a level. Weight in a distant band can pull a mark far out, and the centre too.", "The shares of the highest filled and the lowest empty state are means over any states that are degenerate with them. Those within 0.3 eV can differ, since a flatter band nearby can outweigh that state.", "The rest of the states lies in shells that aren't named, such as most elements' outer s, or in no orbital, as between the atoms. Most metals' empty p shells aren't projected on, so their neighbours' counts and shares take in part of that weight.", "These states are calculated without spin–orbit coupling, which would split Rb 4p and Se 4p."], "structure": {"cell": {"a": 6.618, "b": 11.461, "c": 7.769, "beta": 106.5}, "sites": [["Rb", "2a", 0, 0, 0], ["Rb", "4g", 0, 0.3299, 0], ["Co", "2d", 0, 0.5, 0.5], ["Rh", "4h", 0, 0.1666, 0.5], ["Se", "4i", 0.2288, 0, 0.6615], ["Se", "8j", 0.216, 0.3375, 0.6603]], "relaxed_in": "r²SCAN", "starting_structure": "a calculated one from the Alexandria database"}, "values": {"filled_shells": {"Rb 4p": {"electrons_per_atom": 6.0, "centre_eV": -11.88, "lower_mark_eV": -12.6, "upper_mark_eV": -11.6}, "Co 3d": {"electrons_per_atom": 7.7, "centre_eV": -1.25, "lower_mark_eV": -3.2, "upper_mark_eV": -0.4}, "Rh 4d": {"electrons_per_atom": 8.0, "centre_eV": -2.13, "lower_mark_eV": -4.4, "upper_mark_eV": -0.5}, "Se 4p": {"electrons_per_atom": 4.6, "centre_eV": -2.87, "lower_mark_eV": -4.8, "upper_mark_eV": -0.5}}, "shares_within_0.3_eV_of_the_valence_band_top_percent": {"Se 4p": 53, "Rh 4d": 22, "Co 3d": 21, "the rest": 3}, "shares_within_0.3_eV_of_the_conduction_band_bottom_percent": {"Co 3d": 32, "Se 4p": 31, "Rh 4d": 19, "the rest": 18}, "shares_of_the_highest_filled_state_percent": {"Se 4p": 46, "Rh 4d": 29, "Co 3d": 23, "the rest": 2}, "shares_of_the_lowest_empty_state_percent": {"Co 3d": 27, "Rh 4d": 25, "Se 4p": 22, "the rest": 25}}, "ground_state": {"method": "r²SCAN", "program": "our DFT code", "energy_above_hull_meV_per_atom": 47, "magnetic_order": "none"}, "notes_on_the_results": {"notes": ["The highest energy at which Rb 4p holds most of the states is −11.24 eV, and the next band begins 5.70 eV above that.", "The remaining notes are on the crystal's structure and ground state.", "At its size, the gap in r²SCAN is typically 20 to 40% too narrow, by our tests, and can be under half the real one."]}, "run_times": {"this_property": ["Our DFT code, r²SCAN single point with density of states (12 atoms, 100 k-points, 800-point k-mesh for the density of states): 63 s on 16 vCPUs (Intel Xeon)."]}}